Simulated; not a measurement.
{"formula": "Sr3Mn2Cu2As4", "space_group": "P-3m1", "property": "relaxed structure and formation energy", "method": {"name": "r²SCAN", "program": "dft", "known_error": "On compounds other than oxides and halides in our tests, it missed measured formation enthalpies by 0.06 eV per atom and volumes by 1.6% on average. Its competing phases and elements may have used any of our builds. Put on one zero, their energies agreed within 0.13 meV per atom in nine of ten, but about one magnetic run in fifty ended in another state."}, "notes": ["A learned potential took the relaxation's first steps, and DFT finished it. No distortion of lower symmetry was looked for, except any that an order of spins or orbitals brings, so the crystal may be unstable against one.", "The hull is built from a list of measured and predicted phases of these elements, in the same method. Most of those were relaxed by a learned potential and then loosely by DFT, which in a few left the potential's cell as it was.", "In our tests the cohesive energies of 22 transition metals missed by 0.4 eV per atom on average, and a compound carries its elements' errors in proportion.", "A label such as Sr1 counts that element's sites, in the structure's order.", "Our list of phases has no other structure of this formula, so none was compared.", "A non-collinear magnetic order, of which none was calculated, may be lower.", "r²SCAN can choose the wrong magnetic order, or give one to a crystal that really has none."], "caution": "Some of these results are doubtful; see the notes after them.", "structure": {"cell": {"a": 4.264, "c": 15.852}, "sites": [["Sr", "1a", 0, 0, 0], ["Sr", "2c", 0, 0, 0.2693], ["Mn", "2d", "1/3", "2/3", 0.4468], ["Cu", "2d", "1/3", "2/3", 0.8647], ["As", "2d", "1/3", "2/3", 0.1347], ["As", "2d", "1/3", "2/3", 0.6056]], "relaxed_in": "r²SCAN", "before_relaxation": {"source": "a calculated one from the Alexandria database", "space_group": "P-3m1", "cell": {"a": 4.204, "c": 15.981}, "sites": [["Sr", "1a", 0, 0, 0], ["Sr", "2c", 0, 0, 0.2738], ["Mn", "2d", "1/3", "2/3", 0.4474], ["Cu", "2d", "1/3", "2/3", 0.8616], ["As", "2d", "1/3", "2/3", 0.1362], ["As", "2d", "1/3", "2/3", 0.5998]]}}, "values": {"formation_energy_eV_per_atom": -0.937, "energy_above_hull_meV_per_atom": 0, "cohesive_energy_eV_per_atom": 3.77, "band_gap_eV": 0.15, "gap_is_direct": false, "least_direct_gap_eV": 0.9, "density_g_per_cm3": 5.32, "volume_Å3_per_atom": 22.7, "magnetic_order": "antiferromagnetic", "kind_of_order_is_decided_in_this_method": true, "net_moment_μB_per_formula_unit": 0.0, "dimensions_of_bonding": 3, "is_polar": false, "nearest_neighbours_Å": {"Cu–As": 2.46, "Mn–As": 2.52, "Sr–As": 3.16}, "neighbours": {"Sr1": "6 As at 3.26 Å and 6 Cu at 3.27 Å [SrAs₆ octahedron, angles 82 to 98°]", "Sr2": "6 As (3 at 3.16 and 3 at 3.26 Å) and 3 Cu at 3.25 Å [SrAs₆ octahedron, angles 82 to 97°]", "Mn": "4 As (1 at 2.52 and 3 at 2.60 Å) and 3 Mn at 2.98 Å [MnAs₄ tetrahedron]", "Cu": "3 As at 2.46 Å [CuAs₃ trigonal plane]", "As1": "3 Cu at 2.46 Å and 6 Sr at 3.26 Å", "As2": "4 Mn (1 at 2.52 and 3 at 2.60 Å) and 3 Sr at 3.16 Å"}, "shortest_distances_of_other_pairs_Å": {"Sr–Mn": 3.74}, "lowest_mixture_of_other_formulas": [{"formula": "SrCuAs", "space_group": "P6_3/mmc", "share_of_atoms": 0.545, "formation_energy_eV_per_atom": -0.944, "structure_is_from": "the Materials Project"}, {"formula": "SrMn2As2", "space_group": "P-3m1", "share_of_atoms": 0.455, "formation_energy_eV_per_atom": -0.929, "structure_is_from": "the Materials Project"}], "energy_above_that_mixture_meV_per_atom": 0}, "notes_on_the_results": {"notes": ["Through its 6 As, Sr1 shares faces with 2 Sr, edges with 6 Sr and 6 Cu, and corners with 12 Sr (Sr–As–Sr 136°) and 6 Cu. Through its 6 As, Sr2 shares a face with 1 Sr, edges with 6 Sr, 3 Mn and 3 Cu, and corners with 6 Sr (Sr–As–Sr 136°), 6 Mn and 3 Cu. Through its 4 As, Mn shares edges with 3 Sr and 3 Mn, and corners with 6 Sr and 6 Mn (Mn–As–Mn 110°). Through its 3 As, Cu shares edges with 6 Sr, and corners with 6 Sr and 6 Cu (Cu–As–Cu 120°).", "The formation energy is relative to fcc Sr (ferromagnetic in r²SCAN, unlike the real metal; the moments lower that metal by about 8 meV per Sr atom), antiferromagnetic δ-Mn (lower in r²SCAN than its usual form), fcc Cu and black As (not its usual form).", "The band gap is indirect, from Γ to M. The least direct gap lies at Γ.", "Calculated moments can open a gap as narrow as this crystal's in one that is really a metal, as r²SCAN's do in TaSe₂, though a real gap may also be wider."]}, "run_times": {"relaxation_and_ground_state": ["The learned potential PET-OMat, first guess at the structure, which DFT may not use (11 atoms): 9 s on 4 vCPUs (AMD EPYC).", "r²SCAN single point, 3 runs (11 atoms, spin-polarised): from 13 s (54 k-points) to 40 s (192 k-points, light settings) on 4 vCPUs, summing to 81 s.", "r²SCAN single point, 12 runs (spin-polarised): from 8 s (11 atoms, 256 k-points, light settings) to 90 s (44 atoms, 72 k-points) on 16 vCPUs, summing to 6.5 min.", "r²SCAN relaxation, 3 runs (spin-polarised): from 17 s (11 atoms, 225 k-points, 5 steps) to 94 s (44 atoms, 24 k-points, 6 steps) on 16 vCPUs (AMD EPYC), summing to 2.1 min.", "r²SCAN single point with band energies, 3 runs (11 atoms, 288 k-points, spin-polarised): from 19 s (bands at 15 k-points) to 33 s (bands at 95 k-points) on 16 vCPUs, summing to 75 s.", "Together these used 2.7 vCPU-hours."]}}